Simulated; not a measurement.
{"series": "Core levels of the products of the adsorption of the compounds MMe3 on Si₀.₅Ge₀.₅(100)-(2×1), with one Cl on each dimer atom", "what_changes": "the central atom M", "about": "These values are gathered from the members' own records, and the series may have further members that aren't given here. A pair of members is compared in the methods that have both. The methods disagree on it if two put it in opposite orders, each by more than any stated margin, and it's otherwise too close to tell if one is within that margin. Signs are counted likewise. A percentage is null where the mean size is within the margin. Agreement between methods doesn't show that they're right.", "quantities": [{"quantity": "shift of the named atom's line from the free molecule's, in eV", "methods_and_checks": ["Plane-wave PAW DFT in VASP 6.6.1, as the difference of total energies with and without a core hole, corrected on a surface for the hole's periodic images. Each functional takes the same structure, which r²SCAN+rVV10 in our DFT code relaxed, mostly from a learned potential's proposal. Each element's binding energies are tied to one measured line, so the functionals' agreement on their size shows little, and it's their changes between members that test them. The runs have a frozen core, and on our test molecules r²SCAN's 2p shifts of Al, Si, P and S were on average 6 to 7% larger than all-electron PySCF's, by up to 0.6 eV, and some metals' were off by as large a share or more. A small shift whose initial- and final-state parts nearly cancel can be off by a larger one. A member with unlike atoms of an element gives the sort that its note names. Unless the quantity names an element, that atom can be of another element from one member to the next, as the one that binds comes first. Outside metals each face has its own zero, its vacuum level, so a change of binding energy between faces includes that of their potentials, and spectra wouldn't show it as it stands. Members can differ in their site and coverage, and their own records have the known errors."], "members": [{"member": "AlMe3", "note": "2p3/2 of Al in C2H6Al, bonded to 2 C, and to 2 Cl of the surface; counted from free AlMe3's Al bonded to 3 C; its sort is unchecked against measurements", "r²SCAN": -0.4, "HSE06": -0.38, "PBEsol": -0.54}, {"member": "GaMe3", "note": "2p3/2 of Ga in C2H6Ga, bonded to 2 C, and to 2 Cl of the surface; counted from free GaMe3's Ga bonded to 3 C; its sort is unchecked against measurements", "r²SCAN": -0.15, "HSE06": -0.11, "PBEsol": -0.28}, {"member": "InMe3", "note": "3d5/2 of In in CH3In, bonded to C, and to Cl and Si of the surface; counted from free InMe3's In bonded to 3 C; its sort is unchecked against measurements", "r²SCAN": -0.23, "HSE06": -0.17, "PBEsol": -0.38}], "agreement": {"margin": 0.1, "all methods": {"on_each_member's_sign": {"agree": 3, "disagree": 0}, "on_each_pair's_order": {"agree": 2, "disagree": 0, "too_close_to_tell": 1}}, "HSE06 against r²SCAN": {"on_each_member's_sign": {"agree": 3, "disagree": 0}, "on_each_pair's_order": {"agree": 2, "disagree": 0, "too_close_to_tell": 1}, "mean_difference": 0.04, "mean_absolute_difference_as_percent_of_the_mean_size": 15.4, "mean_absolute_difference_in_changes_between_members_as_percent_of_their_mean_size": 16.0}, "PBEsol against r²SCAN": {"on_each_member's_sign": {"agree": 3, "disagree": 0}, "on_each_pair's_order": {"agree": 2, "disagree": 0, "too_close_to_tell": 1}, "mean_difference": -0.14, "mean_absolute_difference_as_percent_of_the_mean_size": 53.8, "mean_absolute_difference_in_changes_between_members_as_percent_of_their_mean_size": 8.0}}}, {"quantity": "C 1s binding energy from the clean face's vacuum level, in eV", "methods_and_checks": ["Plane-wave PAW DFT in VASP 6.6.1, as the difference of total energies with and without a core hole, corrected on a surface for the hole's periodic images. Each functional takes the same structure, which r²SCAN+rVV10 in our DFT code relaxed, mostly from a learned potential's proposal. Each element's binding energies are tied to one measured line, so the functionals' agreement on their size shows little, and it's their changes between members that test them. The runs have a frozen core, and on our test molecules r²SCAN's 2p shifts of Al, Si, P and S were on average 6 to 7% larger than all-electron PySCF's, by up to 0.6 eV, and some metals' were off by as large a share or more. A small shift whose initial- and final-state parts nearly cancel can be off by a larger one. A member with unlike atoms of an element gives the sort that its note names. Unless the quantity names an element, that atom can be of another element from one member to the next, as the one that binds comes first. Outside metals each face has its own zero, its vacuum level, so a change of binding energy between faces includes that of their potentials, and spectra wouldn't show it as it stands. Members can differ in their site and coverage, and their own records have the known errors."], "members": [{"member": "AlMe3", "note": "1s of C in CH3, bonded to 3 H, and to Si of the surface; its sort is unchecked against measurements", "r²SCAN": 289.19, "HSE06": 289.23, "PBEsol": 289.16}, {"member": "GaMe3", "note": "1s of C in CH3, bonded to 3 H, and to Ge of the surface; its sort is unchecked against measurements", "r²SCAN": 289.4, "HSE06": 289.44, "PBEsol": 289.37}, {"member": "InMe3", "note": "1s of C in CH3In, bonded to 3 H and In; its sort is unchecked against measurements", "r²SCAN": 288.78, "HSE06": 288.84, "PBEsol": 288.85}], "agreement": {"margin": 0.1, "all methods": {"on_each_member's_sign": {"agree": 3, "disagree": 0}, "on_each_pair's_order": {"agree": 3, "disagree": 0}}, "HSE06 against r²SCAN": {"on_each_member's_sign": {"agree": 3, "disagree": 0}, "on_each_pair's_order": {"agree": 3, "disagree": 0}, "mean_difference": 0.0467, "mean_absolute_difference_as_percent_of_the_mean_size": 0.0, "mean_absolute_difference_in_changes_between_members_as_percent_of_their_mean_size": 3.2}, "PBEsol against r²SCAN": {"on_each_member's_sign": {"agree": 3, "disagree": 0}, "on_each_pair's_order": {"agree": 3, "disagree": 0}, "mean_difference": 0.00333, "mean_absolute_difference_as_percent_of_the_mean_size": 0.0, "mean_absolute_difference_in_changes_between_members_as_percent_of_their_mean_size": 16.1}}}, {"quantity": "shift from the substrate's own line, of a surface atom that the species has changed, in eV", "methods_and_checks": ["Plane-wave PAW DFT in VASP 6.6.1, as the difference of total energies with and without a core hole, corrected on a surface for the hole's periodic images. Each functional takes the same structure, which r²SCAN+rVV10 in our DFT code relaxed, mostly from a learned potential's proposal. Each element's binding energies are tied to one measured line, so the functionals' agreement on their size shows little, and it's their changes between members that test them. The runs have a frozen core, and on our test molecules r²SCAN's 2p shifts of Al, Si, P and S were on average 6 to 7% larger than all-electron PySCF's, by up to 0.6 eV, and some metals' were off by as large a share or more. A small shift whose initial- and final-state parts nearly cancel can be off by a larger one. A member with unlike atoms of an element gives the sort that its note names. Unless the quantity names an element, that atom can be of another element from one member to the next, as the one that binds comes first. Outside metals each face has its own zero, its vacuum level, so a change of binding energy between faces includes that of their potentials, and spectra wouldn't show it as it stands. Members can differ in their site and coverage, and their own records have the known errors."], "members": [{"member": "AlMe3", "note": "2p3/2 of surface Si bonded to Si and 2 Ge, and to C of the species; its sort is unchecked against measurements", "r²SCAN": 0.09, "HSE06": 0.08, "PBEsol": 0.07}, {"member": "GaMe3", "note": "3d5/2 of surface Ge bonded to 3 Si, and to C of the species; its sort is unchecked against measurements", "r²SCAN": 0.05, "HSE06": 0.05, "PBEsol": 0.05}, {"member": "InMe3", "note": "2p3/2 of surface Si bonded to Si and 2 Ge, and to In of the species; its sort is unchecked against measurements", "r²SCAN": -0.21, "HSE06": -0.19, "PBEsol": -0.16}], "agreement": {"margin": 0.1, "all methods": {"on_each_member's_sign": {"agree": 1, "disagree": 0, "too_close_to_tell": 2}, "on_each_pair's_order": {"agree": 2, "disagree": 0, "too_close_to_tell": 1}}, "HSE06 against r²SCAN": {"on_each_member's_sign": {"agree": 1, "disagree": 0, "too_close_to_tell": 2}, "on_each_pair's_order": {"agree": 2, "disagree": 0, "too_close_to_tell": 1}, "mean_difference": 0.00333, "mean_absolute_difference_as_percent_of_the_mean_size": 8.6, "mean_absolute_difference_in_changes_between_members_as_percent_of_their_mean_size": 10.0}, "PBEsol against r²SCAN": {"on_each_member's_sign": {"agree": 1, "disagree": 0, "too_close_to_tell": 2}, "on_each_pair's_order": {"agree": 2, "disagree": 0, "too_close_to_tell": 1}, "mean_difference": 0.01, "mean_absolute_difference_as_percent_of_the_mean_size": 20.0, "mean_absolute_difference_in_changes_between_members_as_percent_of_their_mean_size": 23.3}}}]}